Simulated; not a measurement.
{"material": "Ni₂Ga₃ on diamond(001)", "family": "contacts to diamond", "design": {"semiconductor": "diamond", "face": "(001)", "contact": "Ni2Ga3", "termination": null}, "name": "Ni₂Ga₃ on diamond(001)", "semiconductor": "diamond", "semiconductor_face": "(001)", "contact": "Ni2Ga3", "contact_structure": "relaxed from COD 7221118", "contact_space_group": "P-3m1", "spin": "none, so any magnetic order is left out", "terminating_element": null, "segregated_element": null, "method": "Periodic cells of alternating semiconductor and contact, each with two interfaces and its own orientation of the contact, which takes the strain. The learned potential PET-MAD chose each cell's endings and arrangement. Our DFT code then relaxed all but the semiconductor's middle in r²SCAN (PAW, 480 eV). A barrier joins r²SCAN's Fermi level to the bulk's HSE06 band edges through the electrostatic potential in that middle, with spin–orbit coupling in the valence edge. It and the interface energy are means of the cell's two interfaces. The interface energy is against the bulk semiconductor and the strained contact, whose strain energy is the learned potential's, at the chemical potentials given, which are in the middle of any range that is left free, and against the pure element for any added atoms. That with no reservoir has each cell at the potentials that favour it least, of those that the two crystals allow. A relaxation has settled once its forces are under 0.12 eV/Å and the next step promises under 0.03 eV, or once they are under 0.35 eV/Å and two steps have gained under 0.03 eV.", "check_against_measurements": {"summary": "This method failed its comparison with measurements on such contacts. Against published hole barriers of 38 contacts on bare or terminated diamond, it was 0.62 eV off (root mean square), and 0.31 eV too high on average. The difference between two contacts or terminations was 0.66 eV off, which ties with the 0.67 eV of predicting none. Compounds and interface energies are unchecked. That comparison came before terminated faces were made to keep their order, and a rerun of most of those cases was no better. The calculated gap is 5.30 eV, against a measured 5.47 (as quoted by Baumann and Nemanich, Journal of Applied Physics 83, 2072, 1998). So these values are this method's, and aren't known to be a real contact's.", "properties": {}}, "notes": ["with one cell, the barrier is that of the arrangement found, and another search could give a different one", "every interface is clean and at 0 K; the search lets the outer 3 to 4 Å of each crystal mix, which for a reactive metal can take up most or all of the contact, as that may be only 11 Å thick", "the search is short and can miss the lowest arrangement, and the barriers have no image lowering or band bending", "the k-mesh is shifted to leave out the zone's centre, so states at a band's very edge aren't sampled; a negative barrier means that the Fermi level lies in the band, and its size is rough", "VASP supplied the band edges' small steps from the k-mesh to the true extrema, and the spin–orbit shift"], "caution": "Some of these results are doubtful; see the notes after them.", "electron_barrier_eV": 4.73, "hole_barrier_eV": 0.57, "hse06_band_gap_eV": 5.3, "interface_energy_J_per_m2": 4.31, "interface_energy_with_no_reservoir_J_per_m2": 4.31, "values_are": "means over the cells", "cells_without_a_result": 0, "barrier_standard_error_eV": 0.14, "barrier_standard_error_is": "from the 0.14 eV by which such a contact's cells usually scatter", "chemical_potentials_against_the_elements_eV": {"C": 0.0, "Ni": -0.53, "Ga": -0.35}, "cells": [{"contact_face": "(10-10)", "contact_strains_percent": [3.9, -6.1], "area_angstrom2": 38.0, "formula": "C132Ga24Ni16", "electron_barrier_eV": 4.73, "hole_barrier_eV": 0.57, "interface_energy_J_per_m2": 4.31, "k_mesh": [6, 4, 1], "largest_force_eV_per_angstrom": 0.271, "relaxation_settled": true, "thickest_mixed_layer_angstrom": 0.0, "contact_atoms": 40, "contact_atoms_over_3.6_angstrom_from_the_semiconductors": 28, "structure_from_the_learned_potential": {"lattice_angstrom": [[5.035, 0.0, 0.0], [0.0, 7.553, 0.0], [0.265, -0.621, 34.489]], "species": ["Ni", "Ni", "Ga", "Ga", "Ga", "Ga", "Ni", "Ni", "Ga", "Ga", "C", "C", "C", "C", "C", "C", "C", "C", "C", "C", "C", "C", "C", "C", "C", "C", "C", "C", "C", "C", "C", "C", "C", "C", "C", "C", "C", "C", "C", "C", "C", "C", "C", "C", "C", "C", "C", "C", "C", "C", "C", "C", "C", "C", "C", "C", "C", "C", "C", "C", "C", "C", "C", "C", "C", "C", "C", "C", "C", "C", "C", "C", "C", "C", "C", "C", "C", "C", "C", "C", "C", "C", "C", "C", "C", "C", "C", "C", "C", "C", "C", "C", "C", "C", "C", "C", "C", "C", "C", "C", "C", "C", "C", "C", "C", "C", "C", "C", "C", "C", "C", "C", "C", "C", "C", "C", "C", "C", "C", "C", "C", "C", "C", "C", "C", "C", "C", "C", "C", "C", "C", "C", "C", "C", "C", "C", "C", "C", "C", "C", "C", "C", "Ga", "Ga", "Ni", "Ni", "Ga", "Ga", "Ga", "Ga", "Ni", "Ni", "Ni", "Ni", "Ga", "Ga", "Ga", "Ga", "Ga", "Ga", "Ni", "Ni", "Ni", "Ni", "Ga", "Ga", "Ga", "Ga", "Ga", "Ga", "Ni", "Ni"], "cartesian_positions_angstrom": [[3.572, 6.762, -13.458], [3.568, 3.306, -13.454], [1.125, 6.93, -13.476], [1.124, 3.132, -13.481], [4.205, 1.256, -12.646], [4.635, 5.033, -12.069], [0.005, 7.23, -11.236], [0.008, 2.834, -11.238], [2.487, 7.176, -11.156], [2.488, 2.892, -11.156], [0.013, 1.26, -9.902], [2.51, 1.261, -9.881], [-0.0, 5.877, -9.695], [0.011, 4.192, -9.704], [2.527, 4.25, -9.657], [2.518, 5.821, -9.657], [3.776, 1.261, -9.039], [1.266, 1.267, -9.021], [3.78, 6.183, -8.862], [3.793, 3.888, -8.863], [1.262, 3.891, -8.864], [1.256, 6.18, -8.864], [1.261, 2.549, -8.064], [3.78, 7.531, -8.072], [3.784, 2.54, -8.07], [1.264, 7.528, -8.073], [3.791, 5.036, -7.869], [1.256, 5.035, -7.867], [2.523, 2.529, -7.164], [5.041, 7.55, -7.163], [5.039, 2.529, -7.157], [2.52, 7.55, -7.159], [2.526, 5.035, -7.033], [0.004, 5.034, -7.024], [2.515, 1.265, -6.269], [0.003, 1.26, -6.264], [5.037, 3.763, -6.197], [2.514, 3.764, -6.207], [0.004, 6.311, -6.206], [2.522, 6.308, -6.21], [3.774, 1.264, -5.368], [1.262, 1.263, -5.357], [3.772, 3.759, -5.328], [1.261, 3.759, -5.325], [3.779, 6.315, -5.333], [1.265, 6.316, -5.334], [3.776, 2.512, -4.449], [1.256, 0.005, -4.451], [3.778, 0.01, -4.454], [1.26, 5.04, -4.45], [1.259, 2.517, -4.446], [3.776, 5.038, -4.45], [2.518, 0.0, -3.561], [2.518, 2.518, -3.561], [2.518, 5.036, -3.561], [0.0, 0.0, -3.561], [0.0, 2.518, -3.561], [0.0, 5.036, -3.561], [2.518, 1.259, -2.67], [2.518, 3.777, -2.67], [2.518, 6.294, -2.67], [0.0, 1.259, -2.67], [0.0, 3.777, -2.67], [5.036, 6.294, -2.67], [3.777, 6.294, -1.78], [3.777, 1.259, -1.78], [3.777, 3.777, -1.78], [1.259, 6.294, -1.78], [1.259, 1.259, -1.78], [1.259, 3.777, -1.78], [3.777, 7.553, -0.89], [3.777, 2.518, -0.89], [3.777, 5.036, -0.89], [1.259, 7.553, -0.89], [1.259, 2.518, -0.89], [1.259, 5.036, -0.89], [0.0, 5.036, 0.0], [0.0, 0.0, 0.0], [0.0, 2.518, 0.0], [2.518, 5.036, 0.0], [2.518, 0.0, 0.0], [2.518, 2.518, 0.0], [0.0, 6.294, 0.89], [0.0, 1.259, 0.89], [0.0, 3.777, 0.89], [2.518, 6.294, 0.89], [2.518, 1.259, 0.89], [2.518, 3.777, 0.89], [1.259, 3.777, 1.78], [1.259, 6.294, 1.78], [1.259, 1.259, 1.78], [3.777, 3.777, 1.78], [3.777, 6.294, 1.78], [3.777, 1.259, 1.78], [1.259, 5.036, 2.67], [1.259, 7.553, 2.67], [1.259, 2.518, 2.67], [3.777, 5.036, 2.67], [3.777, 7.553, 2.67], [3.777, 2.518, 2.67], [2.518, 2.518, 3.561], [2.518, 5.036, 3.561], [2.518, 0.0, 3.561], [5.036, 2.518, 3.561], [5.036, 5.036, 3.561], [5.036, 0.0, 3.561], [-0.005, 1.243, 4.435], [2.514, 3.79, 4.44], [-0.009, 3.793, 4.435], [2.517, 1.245, 4.436], [2.515, 6.294, 4.473], [-0.001, 6.293, 4.477], [3.773, 3.798, 5.323], [1.256, 1.244, 5.313], [3.774, 1.239, 5.319], [1.25, 3.796, 5.315], [3.772, 6.303, 5.382], [1.26, 6.3, 5.384], [1.251, 2.519, 6.136], [3.772, 2.516, 6.136], [3.768, 0.01, 6.285], [1.254, 5.031, 6.276], [3.777, 5.038, 6.278], [1.254, 0.012, 6.279], [5.022, 2.518, 6.981], [2.519, 2.524, 6.974], [-0.004, 5.015, 7.194], [5.029, 0.018, 7.189], [2.511, 0.03, 7.196], [2.518, 5.011, 7.184], [-0.007, 3.665, 7.976], [2.51, 1.384, 7.972], [5.019, 1.368, 7.974], [2.516, 3.664, 7.974], [2.508, 6.292, 8.142], [0.001, 6.298, 8.162], [1.256, 3.302, 8.773], [1.247, 1.73, 8.775], [3.764, 1.679, 8.81], [3.771, 3.357, 8.807], [1.265, 6.294, 9.005], [3.763, 6.294, 9.025], [1.285, 0.374, 10.272], [1.287, 4.658, 10.272], [3.768, 4.704, 10.355], [3.768, 0.337, 10.358], [4.185, 2.519, 11.206], [4.598, 6.294, 11.752], [2.647, 0.62, 12.594], [2.652, 4.417, 12.597], [0.208, 4.251, 12.577], [0.205, 0.782, 12.582], [3.692, 6.3, 13.939], [3.743, 2.514, 13.783], [1.243, 6.296, 13.931], [1.294, 2.516, 13.916], [4.532, 0.659, 15.014], [4.531, 4.378, 14.995], [2.706, 6.294, 16.207], [2.728, 2.52, 16.146], [0.215, 6.287, 16.219], [0.247, 2.528, 16.261], [3.825, 0.64, 17.391], [3.793, 4.399, 17.347], [1.336, 0.632, 17.398], [1.313, 4.406, 17.462], [4.541, 2.55, 18.614], [4.54, 6.267, 18.595], [2.798, 0.631, 19.678], [2.748, 4.412, 19.692], [0.349, 0.627, 19.662], [0.298, 4.414, 19.825]]}, "structure_relaxed_in_r2scan": {"lattice_angstrom": [[5.035, 0.0, 0.0], [0.0, 7.553, 0.0], [0.385, -0.626, 34.441]], "species": ["Ni", "Ni", "Ga", "Ga", "Ga", "Ga", "Ni", "Ni", "Ga", "Ga", "C", "C", "C", "C", "C", "C", "C", "C", "C", "C", "C", "C", "C", "C", "C", "C", "C", "C", "C", "C", "C", "C", "C", "C", "C", "C", "C", "C", "C", "C", "C", "C", "C", "C", "C", "C", "C", "C", "C", "C", "C", "C", "C", "C", "C", "C", "C", "C", "C", "C", "C", "C", "C", "C", "C", "C", "C", "C", "C", "C", "C", "C", "C", "C", "C", "C", "C", "C", "C", "C", "C", "C", "C", "C", "C", "C", "C", "C", "C", "C", "C", "C", "C", "C", "C", "C", "C", "C", "C", "C", "C", "C", "C", "C", "C", "C", "C", "C", "C", "C", "C", "C", "C", "C", "C", "C", "C", "C", "C", "C", "C", "C", "C", "C", "C", "C", "C", "C", "C", "C", "C", "C", "C", "C", "C", "C", "C", "C", "C", "C", "C", "C", "Ga", "Ga", "Ni", "Ni", "Ga", "Ga", "Ga", "Ga", "Ni", "Ni", "Ni", "Ni", "Ga", "Ga", "Ga", "Ga", "Ga", "Ga", "Ni", "Ni", "Ni", "Ni", "Ga", "Ga", "Ga", "Ga", "Ga", "Ga", "Ni", "Ni"], "cartesian_positions_angstrom": [[3.531, 6.72, -13.423], [3.528, 3.354, -13.42], [1.052, 6.939, -13.462], [1.047, 3.131, -13.468], [4.063, 1.26, -12.675], [4.53, 5.035, -11.92], [-0.024, 7.348, -11.188], [-0.024, 2.723, -11.187], [2.461, 7.159, -11.157], [2.459, 2.91, -11.156], [0.018, 1.259, -9.845], [2.511, 1.258, -9.896], [0.001, 5.917, -9.702], [-0.003, 4.151, -9.699], [2.515, 4.245, -9.676], [2.516, 5.823, -9.677], [3.778, 1.256, -9.022], [1.263, 1.256, -9.01], [3.779, 6.192, -8.873], [3.776, 3.875, -8.87], [1.254, 3.883, -8.869], [1.256, 6.188, -8.871], [1.264, 2.544, -8.074], [3.777, 7.528, -8.08], [3.778, 2.538, -8.08], [1.263, 7.524, -8.071], [3.787, 5.034, -7.886], [1.246, 5.036, -7.879], [2.523, 2.527, -7.168], [5.034, 7.55, -7.169], [5.036, 2.526, -7.169], [2.523, 7.551, -7.17], [2.519, 5.035, -7.046], [-0.004, 5.035, -7.036], [2.517, 1.261, -6.274], [-0.001, 1.261, -6.273], [5.035, 3.762, -6.207], [2.517, 3.763, -6.212], [0.001, 6.312, -6.213], [2.517, 6.311, -6.22], [3.775, 1.257, -5.369], [1.258, 1.258, -5.37], [3.774, 3.76, -5.326], [1.259, 3.762, -5.326], [3.774, 6.318, -5.336], [1.26, 6.316, -5.334], [3.776, 2.507, -4.452], [1.259, 0.009, -4.451], [3.776, 0.009, -4.45], [1.259, 5.042, -4.45], [1.259, 2.508, -4.453], [3.777, 5.043, -4.452], [2.518, 0.0, -3.561], [2.518, 2.518, -3.561], [2.518, 5.036, -3.561], [0.0, 0.0, -3.561], [0.0, 2.518, -3.561], [0.0, 5.036, -3.561], [2.518, 1.259, -2.67], [2.518, 3.777, -2.67], [2.518, 6.294, -2.67], [0.0, 1.259, -2.67], [0.0, 3.777, -2.67], [5.036, 6.294, -2.67], [3.777, 6.294, -1.78], [3.777, 1.259, -1.78], [3.777, 3.777, -1.78], [1.259, 6.294, -1.78], [1.259, 1.259, -1.78], [1.259, 3.777, -1.78], [3.777, 7.553, -0.89], [3.777, 2.518, -0.89], [3.777, 5.036, -0.89], [1.259, 7.553, -0.89], [1.259, 2.518, -0.89], [1.259, 5.036, -0.89], [0.0, 5.036, 0.0], [0.0, 0.0, 0.0], [0.0, 2.518, 0.0], [2.518, 5.036, 0.0], [2.518, 0.0, 0.0], [2.518, 2.518, 0.0], [0.0, 6.294, 0.89], [0.0, 1.259, 0.89], [0.0, 3.777, 0.89], [2.518, 6.294, 0.89], [2.518, 1.259, 0.89], [2.518, 3.777, 0.89], [1.259, 3.777, 1.78], [1.259, 6.294, 1.78], [1.259, 1.259, 1.78], [3.777, 3.777, 1.78], [3.777, 6.294, 1.78], [3.777, 1.259, 1.78], [1.259, 5.036, 2.67], [1.259, 7.553, 2.67], [1.259, 2.518, 2.67], [3.777, 5.036, 2.67], [3.777, 7.553, 2.67], [3.777, 2.518, 2.67], [2.518, 2.518, 3.561], [2.518, 5.036, 3.561], [2.518, 0.0, 3.561], [5.036, 2.518, 3.561], [5.036, 5.036, 3.561], [5.036, 0.0, 3.561], [0.006, 1.244, 4.442], [2.516, 3.791, 4.441], [0.005, 3.791, 4.443], [2.517, 1.245, 4.441], [2.517, 6.294, 4.474], [0.005, 6.294, 4.471], [3.777, 3.793, 5.317], [1.262, 1.245, 5.328], [3.778, 1.244, 5.316], [1.261, 3.791, 5.33], [3.78, 6.295, 5.374], [1.259, 6.295, 5.383], [1.26, 2.518, 6.16], [3.778, 2.518, 6.144], [3.78, 0.005, 6.272], [1.258, 5.031, 6.28], [3.782, 5.032, 6.273], [1.257, 0.006, 6.28], [5.023, 2.517, 6.994], [2.533, 2.518, 6.995], [0.001, 5.011, 7.188], [5.035, 0.027, 7.188], [2.519, 0.028, 7.18], [2.52, 5.011, 7.18], [0.002, 3.674, 7.981], [2.524, 1.362, 7.984], [5.038, 1.362, 7.984], [2.522, 3.676, 7.981], [2.514, 6.296, 8.119], [0.003, 6.296, 8.127], [1.264, 3.306, 8.787], [1.265, 1.728, 8.79], [3.781, 1.634, 8.812], [3.779, 3.401, 8.809], [1.266, 6.294, 9.007], [3.762, 6.293, 8.95], [1.319, 0.391, 10.269], [1.321, 4.641, 10.267], [3.805, 4.831, 10.296], [3.805, 0.202, 10.298], [4.285, 2.516, 11.028], [4.75, 6.292, 11.787], [2.724, 0.612, 12.573], [2.73, 4.419, 12.579], [0.247, 4.196, 12.531], [0.245, 0.833, 12.535], [3.756, 6.303, 13.931], [3.797, 2.508, 13.743], [1.302, 6.293, 13.931], [1.349, 2.517, 13.904], [4.608, 0.666, 14.993], [4.6, 4.37, 14.967], [2.772, 6.294, 16.195], [2.796, 2.518, 16.109], [0.274, 6.283, 16.208], [0.315, 2.532, 16.257], [3.885, 0.642, 17.345], [3.844, 4.393, 17.297], [1.387, 0.631, 17.359], [1.363, 4.408, 17.445], [4.595, 2.555, 18.587], [4.587, 6.259, 18.56], [2.858, 0.632, 19.623], [2.811, 4.408, 19.65], [0.405, 0.622, 19.621], [0.363, 4.417, 19.812]]}}], "notes_on_the_results": {"notes": ["at hole barriers under 0.59 eV the Fermi level is inside r²SCAN's own valence band, whose holes may hold the barrier up"]}, "run_times": ["structure search with the learned potential PET-MAD (172 atoms): 1,441 s on 16 vCPUs (AMD EPYC).", "r²SCAN relaxation in our DFT code (172 atoms): 396 s on 16 vCPUs (AMD EPYC).", "r²SCAN single point in our DFT code (172 atoms): 379 s on 16 vCPUs (AMD EPYC)."]}